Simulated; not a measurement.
{"formula": "Ti2MnNiPd2Al2", "space_group": "P-4m2", "property": "Bader charges", "method": {"name": "r²SCAN, with Bader's analysis of the density", "program": "our DFT code", "known_error": "In our tests on over 100 crystals, our DFT code's and VASP's mean charges of an element differed by 0.01 e in the median, and by about 0.3 e at most, in perchlorates, where our DFT code's match a calculation with all the electrons."}, "notes": ["Sites are numbered by element in the order of the structure's list, and are given only where an element's atoms differ by 0.05 e or more.", "A Bader charge is not an oxidation state: in a salt it's usually smaller, and in an alloy it also counts how the atoms share the space.", "Our own script averages the atoms' charges, and gives any maximum of the density on a bond between two like atoms of a non-metal or metalloid to those atoms.", "Electrons between the atoms, as in an electride, count as an atom's unless the density has a maximum there."], "structure": {"cell": {"a": 4.247, "c": 6.069}, "sites": [["Ti", "2g", 0, 0.5, 0.2487], ["Mn", "1a", 0, 0, 0], ["Ni", "1c", 0.5, 0.5, 0.5], ["Pd", "1b", 0.5, 0.5, 0], ["Pd", "1d", 0, 0, 0.5], ["Al", "2g", 0, 0.5, 0.7495]], "relaxed_in": "r²SCAN", "starting_structure": "a calculated one from the Open Quantum Materials Database"}, "values": {"mean_charges_e": {"Ti": 1.42, "Mn": -0.86, "Ni": -1.12, "Pd": -1.96, "Al": 1.53}, "charges_of_unlike_sites_e": {"Pd1": -2.0, "Pd2": -1.92}, "mean_basin_volumes_Å3": {"Ti": 9.5, "Mn": 16.1, "Ni": 16.2, "Pd": 21.5, "Al": 7.6}}, "ground_state": {"method": "r²SCAN", "program": "our DFT code", "energy_above_hull_meV_per_atom": 48, "magnetic_order": "none"}, "run_times": {"this_property": ["Our DFT code, r²SCAN single point with Bader charges (8 atoms, 768 k-points): 34 s on 4 vCPUs (AMD EPYC)."]}}